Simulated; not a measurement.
{"formula": "Ba2SmSbO6", "space_group": "Fm-3m", "property": "electric field gradients and quadrupole couplings", "method": {"name": "r²SCAN", "program": "our DFT code", "known_error": "In our tests on 74 crystals, 83 quadrupole couplings of various elements lay typically 10% from the measured ones, and within 25% four times in five, though small ones can be far off."}, "notes": ["The gradients are for atoms at rest. Vzz is the tensor's principal value of largest size. A coupling is the size of eQVzz/h, for the isotope's tabulated quadrupole moment Q (Stone, IAEA, INDC(NDS)-0833, 2021).", "Spin–orbit coupling is left out, which can move the gradients at and beside Sb. In our tests it moved some heavy elements' by next to nothing, and Bi's in Bi₂Se₃ by over half.", "Any hyperfine field from the 4f moments of Sm is left out.", "The remaining notes are on the crystal's structure and ground state.", "Sm is calculated as trivalent, with its 4f electrons held in the core, so their moment and levels are left out. Its PAW file is pslibrary's, regenerated with an added f projector that was set by agreement with VASP.", "Sm's empty 4f level may really lie below the conduction band, and narrow the gap.", "The gap in r²SCAN is usually too narrow, unless a real 4f level lies inside it.", "The ground state's values with spin–orbit coupling are our DFT code's without it, plus the changes that VASP finds in r²SCAN, since our DFT code can't add it with our PAW files that hold 4f electrons in the core."], "values": {"sites": {"Ba": {"Vzz_1e21_V_per_m2": 0.0}, "Sm": {"Vzz_1e21_V_per_m2": 0.0}, "Sb": {"Vzz_1e21_V_per_m2": 0.0}, "O": {"Vzz_1e21_V_per_m2": 5.98, "asymmetry": 0.0, "Vzz_axis": "along ⟨100⟩ (towards a neighbouring Sb)", "isotope": "17O", "quadrupole_coupling_size_MHz": 3.7, "highest_NQR_line_MHz": 1.11}}}, "structure": {"cell": {"a": 8.537}, "sites": [["Ba", "8c", 0.25, 0.25, 0.25], ["Sm", "4a", 0, 0, 0], ["Sb", "4b", 0.5, 0.5, 0.5], ["O", "24e", 0.267, 0, 0]], "relaxed_in": "r²SCAN", "starting_structure": "a measured one from the Crystallography Open Database"}, "ground_state": {"method": "r²SCAN", "program": "our DFT code", "energy_above_hull_meV_per_atom": 0, "magnetic_order_without_4f_moments": "none"}, "notes_on_the_results": {"notes": ["Among the atoms of O, Vzz lies along 3 different directions.", "By Löwdin's projections, O's p orbital along the axis of Vzz holds 1.56 electrons, and the two across it 1.74 each on average. These counts move charge from anions to cations, so they compare only between sites with like neighbours, and to about 0.03 electron. In our tests an imbalance of under 0.2 electron followed the gradient poorly."]}, "run_times": {"this_property": ["Our DFT code, r²SCAN single point with electric field gradients (10 atoms, 6×6×6 k-mesh): 5 s on 4 vCPUs (AMD EPYC).", "Our DFT code, r²SCAN single point (10 atoms, 6×6×6 k-mesh): 6 s on 4 vCPUs (AMD EPYC).", "Together these used 44 vCPU-seconds."]}}